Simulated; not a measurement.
{"formula": "Sr3Au3Ga", "space_group": "C2/m", "property": "Bader charges", "method": {"name": "r²SCAN, with Bader's analysis of the density", "program": "our DFT code", "known_error": "In our tests on over 100 crystals, our DFT code's and VASP's mean charges of an element differed by 0.01 e in the median, and by about 0.3 e at most, in perchlorates, where our DFT code's match a calculation with all the electrons."}, "notes": ["Sites are numbered by element in the order of the structure's list, and are given only where an element's atoms differ by 0.05 e or more.", "A Bader charge is not an oxidation state: in a salt it's usually smaller, and in an alloy it also counts how the atoms share the space.", "Our own script averages the atoms' charges, and gives any maximum of the density on a bond between two like atoms of a non-metal or metalloid to those atoms.", "Electrons between the atoms, as in an electride, count as an atom's unless the density has a maximum there.", "The values leave out spin–orbit coupling."], "structure": {"cell": {"a": 11.622, "b": 4.458, "c": 15.711, "beta": 109.99}, "sites": [["Sr", "4i", 0.0285, 0, 0.3881], ["Sr", "4i", 0.103, 0, 0.9215], ["Sr", "4i", 0.2451, 0, 0.2336], ["Au", "4i", 0.3569, 0, 0.4544], ["Au", "4i", 0.388, 0, 0.9214], ["Au", "4i", 0.4608, 0, 0.7602], ["Ga", "4i", 0.2583, 0, 0.5968]], "relaxed_in": "r²SCAN", "starting_structure": "a calculated one from the Alexandria database"}, "values": {"mean_charges_e": {"Sr": 1.36, "Au": -1.35, "Ga": -0.02}, "charges_of_unlike_sites_e": {"Au1": -1.24, "Au2": -1.36, "Au3": -1.46}, "mean_basin_volumes_Å3": {"Sr": 20.8, "Au": 35.9, "Ga": 21.0}}, "ground_state": {"method": "r²SCAN", "program": "our DFT code", "energy_above_hull_meV_per_atom": 33, "magnetic_order": "none"}, "run_times": {"this_property": ["Our DFT code, r²SCAN single point with Bader charges (14 atoms, 288 k-points): 32 s on 16 vCPUs (Intel Xeon)."]}}